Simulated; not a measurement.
{"formula": "Ra2ScPuO6", "space_group": "Fm-3m", "property": "band gap", "method": {"name": "HSE06, without phonons or spin–orbit coupling", "program": "dft", "known_error": "We have no test on such magnets, and in our tests on four magnetic dioxides of actinides HSE06 missed the measured gap by 0.3 eV on average."}, "notes": ["Whether the gap is direct is judged in the zone of the magnetic cell, which is twice as large as the crystal's primitive cell and folds its bands.", "Spin–orbit coupling, which is left out, splits a partly filled f shell, and may change this gap markedly.", "The remaining notes are on the crystal's structure and ground state.", "Nearly all the compounds of Ra from which the hull is built are copies of like elements' compounds, so a missing competing phase is likelier than usual.", "A partly filled 5f shell has several states in r²SCAN, and a calculation can end in one that is up to 0.1 eV per atom above the lowest, with another gap and another ranking of the magnetic orders.", "r²SCAN puts the filled 5f levels of plutonium too high and the empty ones too low, so the real gap may be much wider than r²SCAN's, as it was by 1.5 to 2 eV in our tests of three dioxides.", "r²SCAN can choose the wrong magnetic order, or give one to a crystal that really has none."], "caution": "The crystal's structure or ground state is in some doubt; see the notes after the results.", "structure": {"cell": {"a": 8.556}, "sites": [["Ra", "8c", 0.25, 0.25, 0.25], ["Sc", "4a", 0, 0, 0], ["Pu", "4b", 0.5, 0.5, 0.5], ["O", "24e", 0.2493, 0, 0]], "relaxed_in": "r²SCAN", "starting_structure": "a guess, made by putting other elements into another crystal's structure, with its cell estimated from like compounds, by learned potentials and a fit to DFT's volumes"}, "values": {"band_gap_eV": 2.83, "gap_type": "direct", "least_direct_gap_eV": 2.83, "band_gap_with_spin_orbit_eV": null}, "ground_state": {"method": "r²SCAN", "program": "dft", "energy_above_hull_meV_per_atom": 0, "band_gap_eV": 1.01, "band_gap_with_spin_orbit_eV": 1.27, "magnetic_order": "antiferromagnetic"}, "notes_on_the_results": {"notes": ["HSE06 with spin–orbit coupling isn't set up here for magnets. The change that the coupling makes in r²SCAN would leave a gap of 3.08 eV, but what it does to this partly filled shell there needn't hold in HSE06.", "The remaining notes are on the crystal's structure and ground state.", "The ground state's moments on plutonium are the spins alone, without the orbital moments that spin–orbit coupling brings. The real moments on plutonium, and their order, may be quite different, or they may vanish."]}, "run_times": {"this_property": ["HSE06 single point with band energies, with its SCF unconverged, 2 runs (20 atoms, 24 k-points, bands at 3 k-points, spin-polarised): 85 s to 3.9 min each on 32 vCPUs (Intel Xeon).", "PBEsol+U single point, 2 runs (20 atoms, 15 k-points, spin-polarised): 17 to 29 s each on 4 vCPUs (Intel Xeon).", "PBEsol+U single point (20 atoms, 15 k-points, spin-polarised): 33 s on 16 vCPUs (Intel Xeon).", "PBEsol+U search for the lowest filling of the orbitals (20 atoms, 15 k-points, spin-polarised, light settings): 2.2 min on 4 vCPUs (Intel Xeon).", "HSE06 single point with band energies (20 atoms, 24 k-points, bands at 3 k-points, spin-polarised): 16 min on 32 vCPUs (Intel Xeon).", "Together these used 12 vCPU-hours."]}}